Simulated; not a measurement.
{"material": "A free film of zinc blende (F-43m) ZnO with (110) faces, 14 layers of cations thick, at its crystal's own lattice, bare", "series": ["A free film of zinc blende (F-43m) ZnO with (110) faces, at its crystal's own lattice, bare. What changes is the thickness."], "method": "Plane-wave PAW DFT in VASP 6.6.1, with static nuclei and a 600 eV cutoff, on a neutral periodic film of Zn14O14 with 14 Å of vacuum and a dipole correction. It was cut from the crystal's r²SCAN+rVV10 structure (indexed on a cell of 4.545, 4.545 and 4.545 Å at 90.0°, 90.0° and 90.0°), with a face of 3.214 × 4.545 Å at 90.0°. Energies are on a 5×2 k-mesh that is shifted off Γ. Levels are on a 6×4 one with Γ, which can miss a band's edge, and so are HSE06's energies, as differences from r²SCAN+rVV10's. One-shot HSE06 is HSE06's energy and levels on r²SCAN+rVV10's orbitals, without self-consistency. There is no vibrational energy, substrate or electrode. The learned potential PET-MAD, with an electrostatic term of ours, relaxed 134 arrangements of a face on 1 cut between the layers of cations, with the inside held, and then 10 whole films. With its steps, r²SCAN+rVV10 relaxed 1 structure. No larger cell was searched, and no other phase unless the film fell into it. Every atom was free, with no symmetry. The other functionals' values are single points on that structure and on its crystal's. By our own marks, a film keeps its phase if at most a twentieth of its middle layers' bonds break, as few are new, and as vectors they lie within 0.35 Å of the crystal's on average. A bond that moves by over 1.2 Å counts as broken.", "known_errors": ["r²SCAN+rVV10's bare surface energies, as means over Wulff shapes, against 17 measured on oxides, nearly all by calorimetry on powders: 28% off on average (our mark is 25%), and 7 are too large in size; the changes between them are 79% off (mark 50%), and 37 of 49 go the right way. This missed our marks. The measurements disagree too: monoclinic ZrO2 has 3.45 J/m² by its heat of solution (Radha et al., 2009), and 1.93 by that of adsorbing water (Drazin and Castro, 2015).", "r²SCAN+rVV10's shifts of the outer atoms, against 18 from diffraction on TiO2, Al2O3, MgO and ZnO: 64% off on average (our mark is 40%), and 12 are too large in size; 16 of 18 have the right sign. This missed our marks.", "The crystals' ionisation energies in HSE06, one-shot or self-consistent, against 9 from photoemission on oxides and GaN: 7% off on average (our mark is 10%), and 3 are too large in size; the changes between them are 71% off (mark 50%), and 24 of 27 go the right way. This missed our marks.", "A search with twice the effort, from another seed, found a lower form, by over 0.02 J/m², in 0 of 40 bare films that keep their phase. The largest gain was 0.00 J/m², or 0% of their mean surface energy.", "The records give the forms so found, but a film with no such start may have missed as much.", "In PBEsol, Quantum ESPRESSO's energies for each area differ from VASP's by 1.1% on average, in 82 of our bare films.", "On average over the 27 of our bare ZnO films that had both, one-shot HSE06 differs from self-consistent HSE06 by 0.4% in the energy for each area, +0.32 eV (+5.0%) in the ionisation energy and +0.09 eV (+3.4%) in the gap."], "thickness_at_the_crystal's_density_nm": 2.25, "r²SCAN+rVV10_phase": "Of the 24 bonds that its middle has as cut, it has broken 0, and it has made 0 new. As vectors they lie 0.00 Å from the crystal's. The coordination there is 4.0. So it keeps its phase.", "energies": {"about": "The film's energy over that of its crystal, for the area of its two faces, so it's their mean.", "surface_energy_J_per_m2": {"r²SCAN+rVV10": 1.339, "r²SCAN": 1.153, "PBEsol": 1.034, "LDA": 1.197, "one-shot HSE06": 1.025, "spread_as_percent_of_the_main_value": 23}, "the_compound's_usual_phase": "wurtzite (P6₃mc)", "the_film's_energy_over_that_phase's_crystal_meV_per_cation": {"r²SCAN+rVV10": 191.5, "r²SCAN": 167.7, "PBEsol": 148.6, "LDA": 169.2, "one-shot HSE06": 156.1}, "its_own_crystal's_part_of_that_meV_per_cation": {"r²SCAN+rVV10": 17.1, "r²SCAN": 17.6, "PBEsol": 13.9, "LDA": 13.2, "one-shot HSE06": 22.6}}, "r²SCAN+rVV10_stress": {"about": "The film's stress beyond its crystal's, as the mean of its two faces. It's positive where a face would shrink, and x is along the cell's first axis.", "surface_stress_N_per_m": {"xx": -1.41, "yy": -0.01, "xy": 0.0}}, "levels_eV": {"the_top's_vacuum_over_the_bottom's": {"r²SCAN+rVV10": 0.0, "r²SCAN": 0.0, "PBEsol": 0.0, "LDA": 0.0}, "about_the_edges": "Against the vacuum beside each face. The film's own edges are its last filled and first empty levels, wherever in the film they lie. The crystal's edges are those of the bulk, placed by the mean potential at the middle layers' cations, so they leave out surface states and confinement.", "the_film's_own_edges": {"r²SCAN+rVV10": {"top": {"ionisation_energy": 6.11, "electron_affinity": 4.91}, "bottom": {"ionisation_energy": 6.11, "electron_affinity": 4.91}, "gap": 1.2}, "one-shot HSE06": {"top": {"ionisation_energy": 7.18, "electron_affinity": 4.65}, "bottom": {"ionisation_energy": 7.18, "electron_affinity": 4.65}, "gap": 2.53}}, "the_crystal's_edges": {"r²SCAN+rVV10": {"top": {"ionisation_energy": 6.18, "electron_affinity": 5.11}, "bottom": {"ionisation_energy": 6.18, "electron_affinity": 5.11}, "gap": 1.08}, "one-shot HSE06": {"top": {"ionisation_energy": 7.23, "electron_affinity": 4.78}, "bottom": {"ionisation_energy": 7.23, "electron_affinity": 4.78}, "gap": 2.45}}}, "r²SCAN+rVV10_structure": {"about": "Coordinations are Hoppe's effective ones, with their weighted bond lengths. An anion's charge is Bader's, with its hydrogens'. A face's anions are those down to 1.2 Å under its outer layer of cations.", "space_group_within_0.05_A": "Pmn2_1", "its_cut_leaves_two_like_faces": true, "the_crystal": {"coordination": 4.0, "bond_A": 1.968, "bader_charge_e": 1.26, "anions": ["1 O on 4 cations at 1.97 Å, -1.26 e"]}, "layers_of_cations_from_the_top": {"coordination": [2.9, 4.0, 4.0, 4.0, 4.0, 4.0, 4.0, 4.0, 4.0, 4.0, 4.0, 4.0, 4.0, 2.9], "bond_A": [1.876, 1.968, 1.972, 1.969, 1.968, 1.969, 1.968, 1.968, 1.968, 1.968, 1.969, 1.972, 1.968, 1.876], "bader_charge_e": [1.22, 1.25, 1.25, 1.26, 1.26, 1.26, 1.26, 1.26, 1.26, 1.26, 1.26, 1.25, 1.25, 1.22]}, "spacings_between_them_A": [1.33, 1.677, 1.579, 1.621, 1.601, 1.611, 1.604, 1.611, 1.601, 1.621, 1.578, 1.678, 1.33], "their_changes_from_the_crystal's_percent": [-17.2, 4.3, -1.8, 0.9, -0.4, 0.3, -0.2, 0.3, -0.4, 0.9, -1.8, 4.4, -17.3], "each_face's_anions_and_any_foreign_ones_inside": {"top": ["1 O on 3 cations at 1.89 Å, -1.21 e"], "bottom": ["1 O on 3 cations at 1.89 Å, -1.21 e"]}, "cell_A": [[3.214, 0.0, 0.0], [0.0, 4.545, 0.0], [0.0, 0.0, 34.9]], "fractional_positions": {"O": "0.9958 0.2529 0.7996; 0.4969 0.7496 0.7533; 0.9982 0.2474 0.7076; 0.4989 0.7491 0.6610; 0.9997 0.2487 0.6152; 0.4998 0.7492 0.5690; 0.0000 0.2493 0.5231; 0.5001 0.7494 0.4769; 0.0001 0.2496 0.4310; 0.5004 0.7493 0.3848; 0.0009 0.2497 0.3390; 0.5010 0.7480 0.2924; 0.0016 0.2502 0.2467; 0.5024 0.7536 0.2004", "Zn": "0.4958 0.4483 0.7929; 0.9969 0.9963 0.7547; 0.4983 0.4979 0.7067; 0.9988 0.9995 0.6615; 0.4998 0.4988 0.6150; 0.9998 0.9993 0.5691; 0.5000 0.4994 0.5230; 0.0001 0.9996 0.4770; 0.5001 0.4998 0.4308; 0.0004 0.9995 0.3850; 0.5009 0.5003 0.3385; 0.0009 0.9985 0.2933; 0.5015 0.4968 0.2452; 0.0024 0.9491 0.2071"}}, "run_times": ["a crystal's r²SCAN+rVV10 relaxation in VASP, with steps from PET-MAD, 2 runs (2 to 4 atoms): 262 to 283 s each on 8 vCPUs (AMD EPYC).", "a search of the faces with the learned potential PET-MAD, 2 runs (28 atoms): 57 to 70 s each on 16 vCPUs (AMD EPYC).", "a film's r²SCAN+rVV10 relaxation in VASP, with steps from PET-MAD (28 atoms): 575 s on 16 vCPUs (Intel Xeon).", "a film's single points in VASP, in r²SCAN+rVV10, r²SCAN, PBEsol and the LDA, with Bader's charges by critic2 (28 atoms): 656 s on 16 vCPUs (AMD EPYC).", "a film's one-shot HSE06 single point in VASP, after one in r²SCAN+rVV10 (28 atoms): 1,000 s on 16 vCPUs (AMD EPYC).", "a crystal's single points in VASP, in r²SCAN+rVV10, r²SCAN, PBEsol and the LDA, with Bader's charges by critic2, 3 runs (2 to 4 atoms): 149 to 258 s each on 8 vCPUs (AMD EPYC).", "a crystal's one-shot HSE06 single point in VASP, after one in r²SCAN+rVV10, 3 runs (2 to 4 atoms): 121 to 370 s each on 8 vCPUs (AMD EPYC, Intel Xeon)."]}